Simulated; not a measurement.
{"formula": "GdB2", "space_group": "P6/mmm", "property": "magnetic moments under pressure", "method": {"name": "r²SCAN, from cells of slightly less and more volume with the shape and atoms relaxed, at 0 K", "program": "dft", "known_error": "In our tests of r²SCAN on three strongly magnetic metals, the net moment's fall with pressure was within 12% of the measured one in two of them, but three times too small in YFe₂, and in 29 crystals whose d ln m/d ln V was 1 or more, another meta-GGA found no magnetic order in half, and typically differed by a factor of two in the rest."}, "notes": ["The remaining notes are on the crystal's structure and ground state.", "The measured crystal that matches it was made under high pressure, and may be only metastable at normal pressure.", "r²SCAN can choose the wrong magnetic order in a metal."], "structure": {"cell": {"a": 3.296, "c": 3.966}, "sites": [["Gd", "1a", 0, 0, 0], ["B", "2d", "1/3", "2/3", 0.5]], "relaxed_in": "r²SCAN", "starting_structure": "a measured one from the Crystallography Open Database"}, "values": {"log_moment_slope_with_log_volume": -0.02, "hydrostatic_bulk_modulus_GPa": 149}, "ground_state": {"method": "r²SCAN", "program": "dft", "energy_above_hull_meV_per_atom": 64, "magnetic_order": "ferromagnetic"}, "notes_on_the_results": {"notes": ["With 2% less and more volume (steps of 0.02 in ln V), and the shape and atoms relaxed, in the same magnetic order, the pressure changes by +3.10 and −2.88 GPa, which is a bulk modulus of 149 GPa. Each 1% of volume changes a by 0.35% and c by 0.30%.", "The integral of the spin density's size, which is 2.51 μB per atom, changes by +0.05% when squeezed and by −0.05% when stretched, so d ln m/d ln V is −0.02. The net moment changes by +0.013 and −0.015 μB per formula unit."]}, "run_times": {"this_property": ["r²SCAN relaxation in a fixed cell, 5 runs (3 atoms, 6,800 k-points, spin-polarised, 1 step): 8 to 13 s each on 16 vCPUs (AMD EPYC), summing to 51 s."]}}